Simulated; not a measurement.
{"formula": "Zn2MoO4(TeO3)", "space_group": "P2_1", "property": "point defect", "of": {"defect": "Tm on Te's site"}, "method": {"name": "r²SCAN supercell at one k-point, searched from several starting structures in PBEsol, relaxed in VASP, given its energies by single points in our DFT code, corrected for its size, and set against HSE06's band edges, with the 4f electrons of Tm held in the core, as many as Tm³⁺ has", "program": "VASP 6.6.1 for the supercells' structures, with our DFT code for their energies, our DFT code for the band edges and the permittivity, and pydefect 0.10.1 for the correction", "known_error": "This sort of defect wasn't checked systematically, but donors' levels deeper than 0.1 eV were 0.4 eV from measured ones on average, and anion vacancies' 0.6 eV; any level at which the 4f shell of Tm gains or loses an electron is missing, and so is any charge that needs one, and localised holes were up to 0.8 eV too deep; formation energies were 0.5 eV off for Schottky and Frenkel pairs, nearly all in halides, and a like calculation of neutral oxygen vacancies was 0.8 eV off. All those tests but the oxygen vacancies' had VASP's energies for the supercells, and not our DFT code's. The cells weren't relaxed again in our DFT code, which would usually change the energies only slightly. A capture's relaxation and emission peak are more sensitive to that."}, "notes": ["Charges from +3 to −1 were calculated, in a supercell of 66 atoms whose images lie 9.6 Å apart. There, at one mean-value k-point, away from Γ, VASP relaxed 15 defect structures with PBEsol, and then, with r²SCAN, the best at each charge that the defect held. A relaxation stops, often at its first step in the second functional, once it is predicted to gain under 4 meV more in the first or 8 meV in the second, and that gain is counted. One that runs out of steps may have up to 50 meV left. The size correction (after Kumagai and Oba) uses a static permittivity of 9.0 to 11.9 by axis.", "The competing phases have Tm only as trivalent, so a real phase with another valence could raise the defect's least cost.", "The 4f electrons of Tm are held in the core, so any band edge, level or trapping that they would bring is left out.", "The remaining notes are on the crystal's structure and ground state.", "In a wide-gap oxide of Ti, V, Nb, Ta, Mo or W, the gap in r²SCAN is typically 0 to 15% below the measured edge of absorption, by our tests."], "structure": {"cell": {"a": 5.163, "b": 8.43, "c": 7.267, "beta": 99.53}, "sites": [["Zn", "2a", 0.0233, 0, 0.2616], ["Zn", "2a", 0.4476, 0.176, 0.9859], ["Mo", "2a", 0.4227, 0.67, 0.4832], ["Te", "2a", 0.0141, 0.8886, 0.8574], ["O", "2a", 0.1882, 0.346, 0.954], ["O", "2a", 0.2057, 0.6972, 0.8689], ["O", "2a", 0.2212, 0.5204, 0.5522], ["O", "2a", 0.2454, 0.8484, 0.4473], ["O", "2a", 0.2522, 0.9891, 0.0487], ["O", "2a", 0.2872, 0.1935, 0.3453], ["O", "2a", 0.4966, 0.1096, 0.7337]], "relaxed_in": "r²SCAN", "starting_structure": "a measured one from the Crystallography Open Database"}, "values": {"host_band_gap_eV": 4.8, "stable_charges": [3, 2, 1, 0, -1], "transition_levels": [{"charges": "+3/+2", "above_valence_band_eV": 0.67, "below_conduction_band_eV": 4.13}, {"charges": "+2/+1", "above_valence_band_eV": 1.38, "below_conduction_band_eV": 3.42}, {"charges": "+1/0", "above_valence_band_eV": null, "below_conduction_band_eV": null}, {"charges": "0/-1", "above_valence_band_eV": 2.15, "below_conduction_band_eV": 2.65, "kind": "hole localised at the defect"}], "formation_energy_with_fermi_level_at_valence_band_top_eV": {"+3": null, "+2": null, "+1": null, "0": 3.13, "-1": 5.28}, "formation_energy_with_fermi_level_in_mid_gap_eV": 2.88, "growth_for_these_energies": {"favours_the_defect": "most", "chemical_potentials_from_elements_at_0_K_eV": {"Tm": -8.25, "Te": -0.56}, "in_equilibrium_with": ["solid ZnO from the Materials Project", "solid Tm₂Mo₃O₁₂ (structure by analogy)", "solid Zn₃TeO₆ from the Materials Project"]}, "unpaired_electrons_outside_4f_shells": {"+3": null, "+2": null, "+1": null, "0": 1, "-1": 0}, "capture_of_a_carrier": {"charge_before": 0, "captures": "electron", "zero_phonon_line_eV": 2.65, "relaxation_energy_eV": 0.94, "mean_phonon_energy_meV": 49, "huang_rhys_factor": 19.1, "classical_barrier_to_nonradiative_capture_eV": 0.78, "emission_peak_if_radiative_eV": 1.71, "emission_width_at_300_K_eV": 0.59}}, "ground_state": {"method": "r²SCAN", "program": "our DFT code", "energy_above_hull_meV_per_atom": 0, "magnetic_order": "none"}, "notes_on_the_results": {"notes": ["Aligned by the mean electrostatic potential, HSE06's valence-band top lies 0.64 eV below r²SCAN's, and its conduction-band bottom 0.35 eV above r²SCAN's, whose gap is 3.81 eV with the supercell's settings. These values leave out spin–orbit coupling, which hardly changes the ground state's gap. Unless it is said below, a deep level stays put while those edges move, so its depth changes by that edge's shift.", "The formation energies and levels are from single points in our DFT code with r²SCAN, at the same k-point, on the structures that VASP relaxed: the perfect cell's and the defect's at charges of +3, +2, +1, 0 and −1, and also as the trapped hole distorts it. The elements' energies are our DFT code's too, as the chemical potentials are. The structures, the spins, the orbitals that decide which states count and the relaxation that follows a capture are VASP's. So are r²SCAN's own gap and band edges above, and the energy by which the perfect crystal traps a carrier, which therefore compares only roughly with the energies here. Our DFT code holds the 4f electrons of Tm in the core too, with an f projector that was set by agreement with VASP.", "The level (+1/0) isn't settled, since if the localised hole comes out too deep, it comes out too near the valence band. At the level (0/−1) the hole is localised on a pair of O that were 2.64 Å apart. Its energy is taken from the orbital that it empties, in the distorted cell with that orbital filled, since r²SCAN would spread it out, and moves with the valence-band top from r²SCAN to HSE06.", "At a charge of −1, it has 5 O at 2.10 to 2.45 Å, where Te had 3 O at 1.89 Å, and lies 0.5 Å off the site. At a charge of +1, it has 6 O at 2.08 to 2.37 Å, where Te had 3 O at 1.89 Å, and lies 0.8 Å off the site, and one O atom has moved 1.3 Å off its site, and two O have formed a bond of 1.53 Å. At a charge of +2, with one unpaired electron and 89% of the atoms' spin on two O, it has 7 O at 2.06 to 2.49 Å, where Te had 3 O at 1.89 Å, and lies 1.0 Å off the site, and one O atom has moved 1.4 Å off its site, and two O have formed a bond of 1.36 Å. At a charge of +3, it has 7 O at 2.21 to 2.70 Å, where Te had 3 O at 1.89 Å, and lies 1.0 Å off the site, and 2 O atoms have moved 0.9 Å off their sites, and two O have formed a bond of 1.47 Å. At a charge of 0 the defect has the localised hole. It is shared by two O, which close from 2.64 to 2.38 Å and hold 38% and 34% of its orbital. Farther out, one O at 5.13 Å moves most, by 0.39 Å inwards.", "At a charge of 0 the defect can capture an electron from the conduction-band bottom, which frees 2.65 eV. The atoms then move, by 5.1 amu^½ Å in mass-weighted distance, and give 0.94 eV to phonons, so the emission peaks at 1.71 eV. Of that relaxation, 0.31 eV is the correction for the cell's size, mostly for the ions' polarisation beyond it. The motion and its forces are only those within the cell. By the forces that set off that motion, the phonons' mean energy is 49 meV, and so the Huang–Rhys factor is 19. That makes the band 0.50 eV wide at half its height in the cold, and 0.59 eV at 300 K. The two states' parabolas cross 0.78 eV up, which is the classical barrier to capture without light. Any error in HSE06's gap passes into these energies. Stiff modes rule the phonons' mean energy, so the Huang–Rhys factor is a lower bound. This isn't the light of a transition within Tm's own d or f shells, which wasn't calculated. The electron is taken from its band's edge, though by this method it first traps itself in this crystal, by 0.65 eV, which would lower the zero-phonon line by as much. In our tests in GaN, this method's emission peaks were 0.15 to 0.9 eV too low.", "By this method a hole also traps itself in the perfect crystal, by 0.62 eV, so no more than the rest of its depth binds it to the defect.", "O₂ is taken as no richer than at 1000 K and 1 bar, and all else is at 0 K. With the Fermi level near enough to the valence-band top its energy is below zero, so it would form until it had pushed the Fermi level back.", "By this method, the last hole at a charge of +3 is bound hardly more deeply, if at all, than one that traps itself in the perfect crystal, which gains 0.62 eV with its self-interaction avoided. So it may belong or pass to the host, and that charge may not be stable. The charge 0 is stable by only 0.14 eV, which is within this method's error, so it may not be stable at all. This Tm has no valence electron left to give once the defect's charge is −1, so at +1 and +3 the further holes are on the host's atoms. Only the nearest neighbours are listed, so longer bonds may be left out. In such a compound of Mo, HSE06's gap may be too wide as well as too narrow, and the levels' depths err with it. The edges' error also passes into the formation energies of charged states, and of those with a shallow or localised carrier.", "With two or more holes, this defect may have a lower structure than the search found, since two O atoms can then bond, and not every pair was tried. So the values that this is likeliest to change aren't given, and the others are for the structures that were found."]}, "run_times": {"this_property": ["Our DFT code, r²SCAN single point (22 atoms, 36 k-points): 15 s on 4 vCPUs (AMD EPYC).", "Our DFT code, HSE06 single point with band energies (22 atoms, 20 k-points, bands at 1 k-point): 78 s on 16 vCPUs (AMD EPYC).", "Our DFT code, r²SCAN single point with band energies (22 atoms, 72 k-points, bands at 4 k-points): 12 s on 16 vCPUs (AMD EPYC).", "Our DFT code, r²SCAN DFPT Γ-point phonons, permittivity and Born charges with their ground state (22 atoms, 36 k-points, further k-points of its own for the field's response): 92 s on 16 vCPUs (AMD EPYC).", "pydefect, finite-size charge corrections, 26 runs: 2 to 4 s each on 4 vCPUs, summing to 61 s.", "Our DFT code, r²SCAN single point, 6 runs (66 atoms, 1 k-point): from 11 s (charged cell) to 16 s (spin-polarised) on 16 vCPUs (Intel Xeon), summing to 82 s.", "Our DFT code, r²SCAN single point (66 atoms, 1 k-point): 53 s on 4 vCPUs (Intel Xeon).", "Our DFT code, r²SCAN single point with band energies (22 atoms, 72 k-points, bands at 13 k-points): 92 s on 4 vCPUs (Intel Xeon).", "Its runs, timed or not, include those on the perfect crystal, and any on an element, but not those behind its hull of competing phases."]}}